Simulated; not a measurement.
{"formula": "Ti3O3N2", "space_group": "Cm", "property": "lattice thermal conductivity", "of": {"temperature_K": 600}, "method": {"name": "the phonons' Boltzmann equation with three-phonon, four-phonon and isotope scattering, and wave-like tunnelling between branches, on forces from r²SCAN", "program": "The DFT code, phono3py 4.13 and FourPhonon 1.3, with our own scripts for the force constants", "known_error": "In our test of r²SCAN near 300 K on 7 crystals with such strongly damped phonons, it was typically a factor of 1.4 from the measured value, and mostly too low."}, "notes": ["The crystal is taken as perfectly ordered, and any mixing of its elements on one kind of site, as in a solid solution, would usually lower the conductivity, and greatly if their masses differ widely.", "The conductivity is a mean over directions, for the perfect lattice as it is at 0 K, whether or not that survives to this temperature.", "The force constants were fitted to the forces in 142 randomly displaced supercells, with Born charges found by perturbation theory with r²SCAN.", "The strongest bonds set the cubic forces' share, which says little of a loosely held atom.", "The carriers' medians are weighted by the heat that each mode carries, and that of the free path needn't be the product of the other two. These medians follow whichever modes still carry the heat, so more scattering can raise them.", "Branches are counted from the lowest at each wavevector.", "The phonons' mesh has 550 wavevectors, and a listed mode's share of the heat is that of all its equivalent wavevectors together. The modes nearest Γ also stand for the longer waves that the mesh misses, so their shares, and those of the lowest frequencies, depend on the mesh.", "Tunnelling between branches is in the conductivity, and is left out of the shares of the heat and of the medians.", "An element's sites are numbered in the order in which the structure lists them.", "Wavevectors q are in the reciprocal axes of the conventional cell.", "The remaining notes are on the crystal's structure and ground state.", "The gap in r²SCAN is typically 20 to 30% too narrow, by our tests."], "caution": "Some of these results are doubtful; see the notes after them.", "structure": {"cell": {"a": 9.694, "b": 3.821, "c": 9.836, "beta": 90.53}, "sites": [["Ti", "2a", 0, 0, 0], ["Ti", "2a", 0.0014, 0, 0.3748], ["Ti", "2a", 0.0543, 0, 0.6832], ["Ti", "2a", 0.6549, 0, 0.1916], ["Ti", "2a", 0.7138, 0, 0.4907], ["Ti", "2a", 0.7195, 0, 0.8739], ["O", "2a", 0.5389, 0, 0.0047], ["O", "2a", 0.6077, 0, 0.6855], ["O", "2a", 0.807, 0, 0.0492], ["O", "2a", 0.8089, 0, 0.3159], ["O", "2a", 0.8961, 0, 0.8117], ["O", "2a", 0.9017, 0, 0.5518], ["N", "2a", 0.0918, 0, 0.1791], ["N", "2a", 0.1591, 0, 0.8622], ["N", "2a", 0.1647, 0, 0.5137], ["N", "2a", 0.5487, 0, 0.3611]], "relaxed_in": "r²SCAN", "starting_structure": "a calculated one from the Alexandria database"}, "values": {"conductivity_W_per_m_K": 4.9, "conductivity_by_axis_W_per_m_K": {"a": 4.1, "b": 5.3, "c": 5.3}, "isotopically_pure_conductivity_W_per_m_K": 4.9, "conductivity_in_100_nm_grains_W_per_m_K": 3.8, "conductivity_by_axis_within_one_100_nm_grain_W_per_m_K": {"a": 3.1, "b": 4.2, "c": 4.0}, "frequency_below_which_heat_is_carried_in_100_nm_grains_cm-1": {"50%": 98, "90%": 313}, "percent_of_heat_by_the_lowest_three_branches_in_100_nm_grains": 68, "lattice_thermal_diffusivity_mm2_per_s": 1.5, "isochoric_heat_capacity_MJ_per_m3_K": 3.31, "heat_carriers": {"median_free_path_nm": 25, "median_speed_km_per_s": 4.4, "median_lifetime_ps": 4.3, "percent_of_heat_capacity_that_carries_half_the_heat": 0.39}, "frequency_below_which_heat_is_carried_cm-1": {"50%": 81, "90%": 262}, "percent_of_heat_by_frequency_cm-1": {"0 to 50": 26, "50 to 100": 39, "100 to 150": 18, "150 to 200": 3, "200 to 250": 4, "250 to 300": 3, "300 to 350": 2, "350 to 400": 1, "over 400": 4}, "percent_of_heat_by_branch": {"1": 32, "2": 26, "3": 18, "4": 4, "5": 2, "6": 0, "7 to 48": 16}, "modes_that_carry_the_most_heat": [{"branch": 2, "at": "q = (0, 0, 1/5)", "equivalent_wavevectors": 2, "frequency_cm-1": 38, "speed_km_per_s": 5.4, "lifetime_ps": 43, "percent_of_heat": 4.7}, {"branch": 1, "at": "q = (0, 1/11, 0)", "equivalent_wavevectors": 2, "frequency_cm-1": 26, "speed_km_per_s": 3.6, "lifetime_ps": 68, "percent_of_heat": 4.0}, {"branch": 1, "at": "q = (1/5, 0, 0)", "equivalent_wavevectors": 2, "frequency_cm-1": 25, "speed_km_per_s": 3.6, "lifetime_ps": 78, "percent_of_heat": 3.8}, {"branch": 3, "at": "q = (1/5, 0, 0)", "equivalent_wavevectors": 2, "frequency_cm-1": 62, "speed_km_per_s": 8.9, "lifetime_ps": 10, "percent_of_heat": 3.0}, {"branch": 2, "at": "q = (0, 1/11, 0)", "equivalent_wavevectors": 2, "frequency_cm-1": 43, "speed_km_per_s": 5.2, "lifetime_ps": 24, "percent_of_heat": 2.9}, {"branch": 1, "at": "q = (1/5, 0, −1/5)", "equivalent_wavevectors": 2, "frequency_cm-1": 45, "speed_km_per_s": 4.9, "lifetime_ps": 27, "percent_of_heat": 2.2}, {"branch": 1, "at": "q = (1/5, 0, 1/5)", "equivalent_wavevectors": 2, "frequency_cm-1": 45, "speed_km_per_s": 4.9, "lifetime_ps": 28, "percent_of_heat": 2.1}, {"branch": 3, "at": "q = (1/5, 1/11, 0)", "equivalent_wavevectors": 4, "frequency_cm-1": 91, "speed_km_per_s": 8.4, "lifetime_ps": 3.8, "percent_of_heat": 1.9}], "heat_capacity_weighted_anharmonic_linewidth_percent_of_frequency": 6.4, "cubic_forces_at_classical_thermal_displacements_percent_of_harmonic": 19, "four_phonon_percent_of_heat_carrying_phonons_scattering": 12, "tunnelling_percent_of_conductivity": 23}, "ground_state": {"method": "r²SCAN", "program": "dft", "energy_above_hull_meV_per_atom": 10, "magnetic_order": "none"}, "notes_on_the_results": {"notes": ["The conductivity would be 12% higher without four-phonon scattering, and unchanged in the relaxation-time approximation.", "Our own correction for the longest sound waves, which phono3py's mesh samples poorly, gives 13% of the conductivity.", "The grains' walls are taken to scatter every phonon. The conductivity in grains includes 1.2 W/(m K) of tunnelling, which was calculated again with the walls' scattering added to the modes' widths. The values by axis within one grain include tunnelling.", "Tunnelling isn't calculated again for the mean values without four-phonon scattering and with one isotope of each element, but is held at 1.1 W/(m K).", "By the fitted force constants, the lowest optical mode at Γ is 141 cm⁻¹, moving the atoms mostly along a, with 68% of its kinetic energy on Ti (19% on Ti2 and 18% on Ti6), 19% on O and 13% on N; and the lowest mode of the waves that double the cell, at q = (0, 0, 1/2), is 76 cm⁻¹, moving the atoms mostly along a, with 70% of its kinetic energy on Ti (23% on Ti5 and 18% on Ti3), 17% on O and 13% on N. A mode can be low because its atoms are heavy, so these shares needn't show which atom is held most loosely.", "At 600 K its phonons are strongly damped. Heat then also shifts their frequencies, which is left out, and can change the value by a third or more.", "A separate calculation of its harmonic spectrum, by frozen waves, found no imaginary mode at its own wavevectors."]}, "run_times": {"this_property": ["Drawing of randomly displaced supercells: 4 s on 4 vCPUs (AMD EPYC).", "r²SCAN single point, 146 runs: from 9 s (48 atoms, 16 k-points) to 48 s (80 atoms, 30 k-points) on 16 vCPUs, summing to 40 min.", "r²SCAN DFPT permittivity and Born charges with their ground state (16 atoms, 80 k-points, further k-points of its own for the field's response): 20 s on 16 vCPUs (AMD EPYC).", "phono3py and FourPhonon, phonon Boltzmann transport with three-phonon scattering and randomly sampled four-phonon processes, after a fit of force constants to given forces (16 atoms, 550 three-phonon q-points): 10 min on 16 vCPUs (AMD EPYC).", "Together these used 13 vCPU-hours."]}}